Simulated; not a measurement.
{"formula": "BaSiF", "space_group": "R-3m", "property": "electric field gradients and quadrupole couplings", "method": {"name": "r²SCAN", "program": "dft", "known_error": "In our tests on 74 crystals, 83 quadrupole couplings of various elements lay typically 10% from the measured ones, and within 25% four times in five, though small ones can be far off."}, "notes": ["The gradients are for atoms at rest. Vzz is the tensor's principal value of largest size. A coupling is the size of eQVzz/h, for the isotope's tabulated quadrupole moment Q (Stone, IAEA, INDC(NDS)-0833, 2021)."], "caution": "The crystal's structure or ground state is in some doubt; see the notes after the results.", "values": {"sites": {"Ba": {"Vzz_1e21_V_per_m2": -0.65, "asymmetry": 0.0, "Vzz_axis": "along c (towards a neighbouring F)", "isotope": "137Ba", "quadrupole_coupling_size_MHz": 3.73, "highest_NQR_line_MHz": 1.86}, "Si": {"Vzz_1e21_V_per_m2": -3.87, "asymmetry": 0.0}, "F": {"Vzz_1e21_V_per_m2": -0.009, "asymmetry": 0.0}}}, "structure": {"cell": {"a": 4.173, "c": 27.485}, "sites": [["Ba", "6c", 0, 0, 0.0986], ["Si", "6c", 0, 0, 0.3482], ["F", "6c", 0, 0, 0.197]], "relaxed_in": "r²SCAN", "starting_structure": "a calculated one from the Alexandria database"}, "ground_state": {"method": "r²SCAN", "program": "dft", "energy_above_hull_meV_per_atom": 78, "magnetic_order": "none"}, "notes_on_the_results": {"notes": ["The remaining notes are on the crystal's structure and ground state.", "In r²SCAN, a gap as narrow as this crystal's is often half the real one, or less."]}, "run_times": {"this_property": ["r²SCAN single point with electric field gradients (6 atoms, 338 k-points): 9 s on 4 vCPUs (Intel Xeon)."]}}